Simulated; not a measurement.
{"material": "amorphous SiO₂/largely crystalline HfO₂ with an oxide layer of 75% Dy and 25% Lu", "family": "dipole layers between amorphous silica and largely crystalline hafnia", "design": {"dopant": "Dy", "codopant": "Lu", "share": 25}, "added_cations_1e14_per_cm2": {"Dy": 5.44, "Lu": 1.81}, "method": "Learned potentials made this structure. NEP89 quenched the two films, and PET-MAD relaxed them, and then, with every mass set to 25 u, melted the middle of the stack at 5000 K, held it at 3200 K for 4.5 ps, cooled it to 1400 K in 9 ps and then to 100 K, and relaxed it. r²SCAN in our DFT code at 500 eV (PAW, Γ point, dipole correction) then relaxed it for up to 12 steps, towards 0.12 eV/Å. Atoms tagged 0 stayed where the potentials put them, and those tagged 2 moved as one body. The undoped stacks' and crystalline oxides' values were calculated beforehand in our DFT code, with the same PAW files. A threshold shift is the vacuum step of a blank, which is the same stack with a layer of HfO₂, less this stack's. The learned potential is poor for open 4f shells, so it melted Y in place of Dy, and only the DFT relaxation tells the two apart. There Dy is trivalent, with its 4f electrons held in the core, so their levels are left out of the gap.", "check_against_measurements": "This method missed its check: for six elements, differences between mean shifts were 0.32 V off, where 0.25 was allowed and predicting no change gives 0.44. That supports a large change's direction, and not its size. The other quantities are unchecked. Measured with Dy alone, in other stacks: about −0.25 V from a 1 nm cap, of which an unknown share reached the interface (Van Elshocht et al., Journal of Vacuum Science and Technology B 27, 209, 2009). No measured shift was compared for Lu.", "limits": "There is no silicon channel, gate metal or fixed charge, and the layer was put at the interface by hand. The potentials have no explicit long-range electrostatics. PET-MAD's energies favour large dipoles more than r²SCAN's do, so it probably exaggerates differences between layers. The slab's free faces can set its gap. The melt's height is fixed by an assumed volume for each oxide, which the added thickness mostly repeats.", "note": "This is one small glass. Its step scatters from glass to glass by 0.6 to 1.2 V, depending on the layer, so only the mean of many is a prediction. A state's shares are as our DFT code divides it among the atoms, and another division would give other shares.", "caution": "Some of these results are doubtful; see the notes after them.", "zero_of_the_shifts": "The blank only adds HfO₂ to HfO₂, which should shift nothing, yet its vacuum step lies 0.26 ± 0.05 V from that of the stack with no layer, for an unknown cause. So the zero of these shifts is unsure by about that much, and those from the blank were mostly more negative than the measured ones.", "threshold_shift_of_all_cells_V": {"mean": -0.38, "standard_error": 0.07, "cells": 128, "mean_from_the_stack_with_no_layer": -0.116}, "r2SCAN": {"vacuum_step_hafnia_less_silica_eV": -1.526, "slab_gap_eV": 4.094, "highest_filled_state_shares": {"Si": 0.02, "O": 0.93, "Hf": 0.01, "Dy": 0.04, "Lu": 0.0}, "lowest_empty_state_shares": {"Si": 0.0, "O": 0.4, "Hf": 0.6, "Dy": 0.0, "Lu": 0.0}, "threshold_shift_V": -0.327, "largest_force_left_eV_per_angstrom": 0.068, "dopants": {"Dy": {"effective_coordination_number": 5.01, "oxygen_bond_angstrom": 2.257, "share_of_its_oxygens_on_Si": 0.48, "share_of_its_oxygens_on_Hf": 0.48}, "Lu": {"effective_coordination_number": 5.73, "oxygen_bond_angstrom": 2.224, "share_of_its_oxygens_on_Si": 0.25, "share_of_its_oxygens_on_Hf": 0.67}}, "Si_O_Si_bridges": 42, "oxygens_on_one_Si": 12, "O_O_bonds": 0}, "structure_from_the_learned_potentials": {"cell_angstrom": [10.5, 10.5, 29.0], "elements": "Si Si Si O O O O O Si O O O O O O O O O Si O Si O O O Si O O O O O Si O Si O O Si Si O Si Si Si O O O Si O O O Si O O Si O Si Si O O O O O O O O Si O O O Si Si O Si Si Hf O O Hf Hf O Hf O O O O O O Hf O Hf O Hf Hf O O Hf Hf O O O O Hf O O Hf O O O O Hf Hf Hf O Hf O O O O O Hf O O O O O Hf O Hf Hf O Hf O O O Hf O Hf O O O O O Hf O O O Dy Dy O O O Dy Dy Lu O Dy O O Lu O O O O Dy O O", "tags": "10100011001001011011010010101011010110001111011001101101000110010101100012212221222112122222121212221112112111221111212111212122111122222121112111111111111111111111", "positions_angstrom": [[5.863, 7.962, 11.305], [5.356, 6.507, 5.808], [5.46, 1.796, 9.198], [4.18, 5.397, 5.647], [1.628, 4.806, 5.576], [1.114, 8.47, 7.742], [4.699, 2.827, 10.169], [5.338, 6.016, 14.415], [8.049, 5.33, 6.02], [6.78, 2.412, 8.473], [10.211, 2.302, 13.13], [6.089, 2.103, 5.956], [2.906, 4.525, 7.872], [5.632, 4.378, 12.175], [0.042, 10.028, 5.944], [0.046, 4.913, 11.882], [7.0, 6.876, 11.539], [6.75, 5.894, 5.215], [2.944, 5.6, 9.098], [6.416, 9.353, 11.957], [1.043, 8.726, 6.15], [5.433, 8.09, 9.747], [2.514, 9.02, 5.591], [9.442, 9.755, 8.276], [0.535, 1.798, 9.459], [4.476, 9.098, 7.494], [4.512, 7.722, 12.266], [7.927, 3.803, 6.528], [3.664, 9.192, 14.266], [8.487, 1.21, 6.725], [0.353, 4.717, 10.317], [1.681, 0.876, 10.176], [0.017, 8.71, 8.9], [3.015, 3.916, 12.023], [3.513, 2.834, 5.935], [1.347, 10.159, 11.192], [9.591, 1.285, 12.041], [0.571, 7.324, 5.49], [4.574, 1.642, 6.308], [4.758, 7.742, 8.328], [4.36, 4.057, 11.184], [9.727, 1.565, 10.424], [5.483, 1.219, 12.756], [6.08, 0.669, 10.192], [0.358, 5.767, 5.929], [0.924, 3.328, 9.703], [2.68, 9.626, 11.883], [5.62, 6.753, 7.391], [9.351, 6.058, 8.455], [1.52, 5.756, 9.866], [9.349, 4.966, 9.645], [4.083, 9.208, 5.914], [4.145, 5.294, 10.136], [1.352, 6.783, 14.55], [9.804, 0.37, 7.148], [9.586, 7.435, 9.244], [4.896, 7.964, 5.189], [0.142, 5.61, 7.55], [4.504, 1.344, 7.912], [8.042, 0.869, 12.204], [2.319, 5.47, 14.899], [0.369, 1.413, 7.852], [4.37, 0.25, 5.49], [6.085, 4.712, 13.693], [9.456, 5.36, 5.193], [0.674, 9.0, 10.318], [3.315, 7.041, 8.495], [3.196, 8.469, 12.896], [6.48, 0.473, 11.773], [8.207, 6.273, 7.341], [3.06, 4.377, 6.248], [7.349, 2.369, 6.937], [5.509, 7.408, 18.177], [9.825, 4.96, 23.755], [6.328, 7.766, 23.81], [8.081, 10.034, 19.741], [1.078, 8.918, 23.379], [9.827, 10.209, 23.756], [8.076, 3.667, 23.384], [6.029, 10.289, 15.454], [1.077, 7.448, 21.988], [1.075, 4.923, 21.797], [2.826, 4.96, 23.75], [10.146, 3.54, 19.197], [6.414, 3.716, 19.6], [2.827, 1.084, 22.28], [2.788, 0.461, 20.144], [8.079, 8.916, 23.383], [6.324, 2.517, 23.811], [6.326, 1.08, 22.286], [1.076, 3.668, 23.378], [8.074, 2.196, 21.997], [9.545, 0.829, 15.838], [2.828, 6.334, 22.28], [8.4, 4.588, 19.376], [4.585, 10.173, 21.798], [4.122, 7.374, 16.36], [2.828, 7.77, 23.806], [4.582, 4.924, 21.799], [4.577, 3.667, 23.381], [2.833, 3.52, 19.114], [2.927, 5.943, 20.192], [0.876, 10.19, 19.71], [8.077, 7.447, 21.994], [6.406, 8.971, 19.287], [8.178, 3.292, 17.647], [8.076, 4.92, 21.8], [2.739, 8.835, 16.787], [10.196, 7.321, 18.389], [2.638, 2.059, 17.604], [4.579, 7.448, 21.992], [9.824, 1.081, 22.283], [4.014, 8.795, 18.484], [9.924, 6.017, 20.15], [8.496, 6.009, 18.032], [5.929, 6.322, 19.948], [8.076, 10.171, 21.801], [4.131, 5.091, 15.844], [6.326, 4.958, 23.757], [8.101, 0.567, 17.998], [1.405, 7.987, 15.612], [1.346, 8.769, 18.305], [1.075, 10.173, 21.796], [9.816, 2.058, 17.457], [9.83, 7.769, 23.806], [4.661, 10.302, 19.645], [4.58, 8.918, 23.381], [1.074, 2.196, 21.989], [1.246, 4.813, 19.617], [4.856, 5.382, 17.751], [6.398, 0.908, 20.142], [1.973, 7.411, 13.148], [6.328, 6.331, 22.284], [4.577, 2.198, 21.991], [9.826, 6.332, 22.282], [6.327, 10.208, 23.759], [2.828, 10.21, 23.749], [0.905, 1.112, 18.344], [2.825, 2.52, 23.804], [9.405, 8.124, 16.771], [4.602, 4.762, 19.697], [3.642, 3.209, 16.37], [9.827, 2.519, 23.808], [2.662, 0.302, 16.315], [8.076, 9.72, 15.979], [4.531, 1.394, 14.612], [6.707, 7.717, 16.658], [1.065, 5.925, 18.03], [7.679, 5.023, 13.858], [0.945, 0.845, 14.743], [8.39, 6.418, 15.795], [6.515, 2.087, 18.282], [10.335, 6.232, 14.357], [1.443, 3.807, 13.377], [0.918, 2.639, 16.374], [9.717, 0.815, 20.227], [5.623, 8.238, 14.744], [7.869, 7.94, 14.317], [0.213, 0.024, 12.346], [9.682, 8.812, 19.698], [4.536, 1.232, 18.208], [8.782, 6.388, 12.568], [2.493, 1.972, 13.961], [5.448, 3.634, 14.756]]}, "structure_after_r2SCAN": {"cell_angstrom": [10.5, 10.5, 29.0], "elements": "Si Si Si O O O O O Si O O O O O O O O O Si O Si O O O Si O O O O O Si O Si O O Si Si O Si Si Si O O O Si O O O Si O O Si O Si Si O O O O O O O O Si O O O Si Si O Si Si Hf O O Hf Hf O Hf O O O O O O Hf O Hf O Hf Hf O O Hf Hf O O O O Hf O O Hf O O O O Hf Hf Hf O Hf O O O O O Hf O O O O O Hf O Hf Hf O Hf O O O Hf O Hf O O O O O Hf O O O Dy Dy O O O Dy Dy Lu O Dy O O Lu O O O O Dy O O", "tags": "10100011001001011011010010101011010110001111011001101101000110010101100012212221222112122222121212221112112111221111212111212122111122222121112111111111111111111111", "positions_angstrom": [[5.895, 7.81, 11.231], [5.356, 6.507, 5.808], [5.484, 1.722, 9.182], [4.18, 5.397, 5.647], [1.628, 4.806, 5.576], [1.114, 8.47, 7.742], [4.645, 2.684, 10.143], [5.449, 5.722, 14.253], [8.049, 5.33, 6.02], [6.78, 2.412, 8.473], [10.197, 2.096, 13.103], [6.089, 2.103, 5.956], [2.906, 4.525, 7.872], [5.715, 4.183, 12.012], [0.042, 10.028, 5.944], [0.116, 4.661, 11.85], [7.026, 6.714, 11.352], [6.75, 5.894, 5.215], [2.963, 5.587, 9.096], [6.374, 9.198, 11.937], [1.043, 8.726, 6.15], [5.447, 8.098, 9.715], [2.514, 9.02, 5.591], [9.442, 9.755, 8.276], [0.598, 1.753, 9.438], [4.476, 9.098, 7.494], [4.548, 7.488, 12.178], [7.927, 3.803, 6.528], [3.62, 8.884, 14.154], [8.487, 1.21, 6.725], [0.415, 4.641, 10.285], [1.757, 0.827, 10.134], [0.017, 8.71, 8.9], [3.068, 3.83, 12.038], [3.513, 2.834, 5.935], [1.465, 10.077, 11.117], [9.63, 1.114, 11.978], [0.571, 7.324, 5.49], [4.574, 1.642, 6.308], [4.758, 7.742, 8.328], [4.361, 3.94, 11.125], [9.799, 1.496, 10.395], [5.579, 1.121, 12.639], [6.142, 0.55, 10.105], [0.358, 5.767, 5.929], [0.981, 3.287, 9.613], [2.792, 9.473, 11.764], [5.62, 6.753, 7.391], [9.351, 6.058, 8.455], [1.543, 5.729, 9.874], [9.389, 4.985, 9.677], [4.083, 9.208, 5.914], [4.163, 5.209, 10.107], [1.313, 6.559, 14.286], [9.804, 0.37, 7.148], [9.573, 7.44, 9.238], [4.896, 7.964, 5.189], [0.142, 5.61, 7.55], [4.504, 1.344, 7.912], [8.116, 0.591, 12.083], [2.293, 5.271, 14.67], [0.369, 1.413, 7.852], [4.37, 0.25, 5.49], [6.166, 4.408, 13.536], [9.456, 5.36, 5.193], [0.761, 8.925, 10.273], [3.315, 7.041, 8.495], [3.195, 8.232, 12.735], [6.53, 0.305, 11.68], [8.207, 6.273, 7.341], [3.06, 4.377, 6.248], [7.349, 2.369, 6.937], [5.501, 7.047, 17.894], [9.835, 4.514, 23.406], [6.338, 7.321, 23.461], [8.101, 9.614, 19.401], [1.089, 8.472, 23.03], [9.837, 9.764, 23.407], [8.086, 3.222, 23.035], [6.047, 9.992, 15.232], [1.087, 7.003, 21.64], [1.085, 4.478, 21.448], [2.836, 4.515, 23.402], [10.165, 3.153, 18.841], [6.419, 3.302, 19.237], [2.837, 0.639, 21.932], [2.797, 0.09, 19.799], [8.089, 8.472, 23.035], [6.334, 2.072, 23.462], [6.336, 0.636, 21.937], [1.086, 3.223, 23.03], [8.084, 1.751, 21.648], [9.582, 0.455, 15.518], [2.838, 5.889, 21.932], [8.41, 4.187, 19.027], [4.595, 9.728, 21.449], [4.109, 7.014, 16.087], [2.838, 7.325, 23.457], [4.592, 4.479, 21.45], [4.587, 3.222, 23.032], [2.847, 3.138, 18.814], [2.944, 5.548, 19.849], [0.89, 9.814, 19.359], [8.088, 7.002, 21.646], [6.404, 8.578, 18.996], [8.191, 2.92, 17.292], [8.086, 4.475, 21.452], [2.776, 8.518, 16.458], [10.222, 6.949, 18.069], [2.643, 1.728, 17.3], [4.589, 7.003, 21.644], [9.835, 0.636, 21.935], [4.022, 8.454, 18.17], [9.946, 5.605, 19.808], [8.504, 5.629, 17.719], [5.952, 5.907, 19.636], [8.086, 9.726, 21.452], [4.126, 4.816, 15.572], [6.336, 4.513, 23.409], [8.146, 0.169, 17.667], [1.354, 7.797, 15.312], [1.367, 8.399, 17.978], [1.085, 9.728, 21.448], [9.834, 1.697, 17.115], [9.84, 7.324, 23.458], [4.672, 9.949, 19.306], [4.59, 8.472, 23.033], [1.085, 1.751, 21.641], [1.257, 4.436, 19.277], [4.865, 5.02, 17.448], [6.427, 0.511, 19.793], [1.94, 7.2, 12.886], [6.338, 5.886, 21.936], [4.587, 1.753, 21.642], [9.836, 5.887, 21.934], [6.337, 9.762, 23.411], [2.838, 9.765, 23.4], [0.919, 0.75, 18.002], [2.835, 2.075, 23.456], [9.39, 7.772, 16.5], [4.625, 4.343, 19.363], [3.564, 2.923, 16.036], [9.837, 2.074, 23.459], [2.708, 0.004, 16.054], [8.121, 9.379, 15.658], [4.544, 1.16, 14.449], [6.699, 7.392, 16.393], [1.083, 5.543, 17.685], [7.759, 4.708, 13.652], [1.019, 0.458, 14.516], [8.351, 6.084, 15.528], [6.552, 1.667, 17.907], [10.298, 6.009, 14.156], [1.462, 3.499, 13.354], [0.925, 2.298, 16.026], [9.721, 0.412, 19.877], [5.646, 7.962, 14.486], [7.874, 7.645, 14.046], [0.299, -0.12, 12.254], [9.706, 8.408, 19.394], [4.548, 0.9, 17.87], [8.801, 6.112, 12.351], [2.532, 1.606, 13.661], [5.506, 3.339, 14.586]]}, "notes_on_the_results": {"known_limit": "Where our DFT code holds a lanthanide's 4f shell in the core, it uses pslibrary's PAW files with an added f projector. That projector was set by agreement with VASP, so a repeat in VASP isn't wholly independent. "}, "run_times": ["melt and quench of 2 cells with the learned potential PET-MAD, 64 runs (164 atoms): 1,991 to 6,834 s each on 4 vCPUs (AMD EPYC, Intel Xeon).", "r²SCAN relaxation in our DFT code, 128 runs (164 atoms): 151 to 884 s each on 16 vCPUs (AMD EPYC, Intel Xeon).", "HSE06 single point in our DFT code, 4 runs (164 atoms): 485 to 964 s each on 16 vCPUs (AMD EPYC, Intel Xeon)."]}